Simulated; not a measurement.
{"formula": "NaBH4", "space_group": "P4_2/nmc", "property": "relaxed structure and ground state", "method": {"name": "LAK", "program": "VASP 6.6.1", "in_general": "The crystal is relaxed with density functional theory in VASP, a plane-wave PAW code, using LAK, a meta-GGA functional, with spin. DFT starts from a learned potential's guess (PET-MAD or PET-OMat) where that lies near the starting structure, and from the starting structure too where the guess goes far. A few collinear magnetic orders are tried wherever a moment survives, and the relaxation keeps the starting symmetry unless such an order lowers it. All this is at 0 K, for perfectly ordered crystals, without zero-point energy, spin–orbit coupling, a Hubbard U or long-range dispersion forces. VASP gives the energies, forces and stresses, and our own optimiser moves the atoms and the cell, with the stress corrected for the finite cutoff.", "caveats": ["At room temperature it is cubic, with its BH₄ ions oriented at random. This is the ordered tetragonal form that it takes when cold."]}, "values": {"volume_Å3_per_atom": 8.83, "density_g_per_cm3": 1.19, "formation_energy_eV_per_atom": -0.424, "band_gap_eV": 6.88, "least_direct_gap_eV": 6.93, "magnetic_order": "none"}, "structure": {"origin_choice": 2, "cell": {"a": 4.282, "c": 5.781}, "sites": [["Na", "2a", 0.75, 0.25, 0.75], ["B", "2b", 0.75, 0.25, 0.25], ["H", "8g", 0.25, 0.5165, 0.6288]], "relaxed_in": "LAK", "starting_structure": "a calculated one from the Materials Project", "before_relaxation": {"space_group": "P4_2/nmc", "origin_choice": 2, "cell": {"a": 4.276, "c": 5.799}, "sites": [["Na", "2a", 0.75, 0.25, 0.75], ["B", "2b", 0.75, 0.25, 0.25], ["H", "8g", 0.25, 0.5168, 0.6293]]}}, "notes_on_the_results": {"notes": ["Relaxed NaBH₄: space group P4_2/nmc, 12 atoms in the primitive cell, 8.83 Å³ per atom, 1.19 g/cm³", "Neighbours: Na has 12 H (4 at 2.41 and 8 at 2.53 Å). B has 4 H at 1.22 Å. H has 1 B at 1.22 Å and 3 Na (1 at 2.41 and 2 at 2.53 Å).", "Formation energy: −0.424 eV per atom, from bcc Na (space group Im-3m), α-rhombohedral B (space group R-3m) and H₂ molecules.", "Magnetism: no moments survive from a start with parallel spins.", "Band gap (LAK): 6.88 eV, indirect, from Γ to a point near k = (0, 0, 0.21). At their nearest, the two edges' k-points lie 0.22 Å⁻¹ apart. The least direct gap is 6.93 eV, at a point near k = (0, 0, 0.17). Here k is in the reciprocal axes of the conventional cell."]}, "run_times": {"this_calculation": ["VASP, LAK single point (12 atoms, 54 k-points, spin-polarised, light settings): 42 s on 4 vCPUs (Intel Xeon).", "The learned potential PET-OMat, finite-difference Hessian to precondition DFT's relaxation, 2 runs (12 atoms): 12 s each on 4 vCPUs (AMD EPYC).", "VASP, LAK relaxation, 2 runs (12 atoms, 3 steps): 1.9 min (54 k-points) and 2.3 min (245 k-points) on 4 vCPUs (Intel Xeon).", "VASP, LAK single point with band energies (12 atoms, 96 k-points, bands at 95 k-points): 2.7 min on 4 vCPUs (Intel Xeon).", "Together these used 32 vCPU-minutes."]}}